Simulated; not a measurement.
{"formula": "MgZnTeSe", "space_group": "R3m", "property": "Seebeck coefficient against doping and temperature", "of": {"carriers": "electrons"}, "method": {"name": "Boltzmann equation at a constant relaxation time, on r²SCAN's bands with spin–orbit coupling and without rVV10", "program": "The DFT code and BoltzTraP2 26.3.1", "known_error": "In our only tests with gaps over 1 eV in r²SCAN, on three oxides and TiCoSb, whose gaps reach 2.2 eV, it fell short of all 14 measured coefficients, typically by a third."}, "notes": ["BoltzTraP2 interpolated the bands from 137 k-points that symmetry leaves distinct, and misses further points near the edges by about 1 meV.", "Each mass is that of one parabolic band with as many electrons and the same conductivity or Seebeck coefficient.", "The values without an axis are for grains of all orientations side by side.", "While one sign of carrier conducts, the coefficient depends on how the relaxation time changes with energy, and not on its length. The second set of values has scattering in proportion to the density of states, which in doped crystals missed measurements by more, nearly always falling short, and sometimes had the wrong sign.", "Doping only moves the Fermi level in the static crystal's bands, which is crude at 10²¹ per cm³. Phonon drag and polarons are left out, and whether the crystal can be so doped or so heated isn't calculated.", "The remaining notes are on the crystal's structure and ground state.", "The gap in r²SCAN+rVV10 is typically 20 to 30% too narrow, by our tests.", "With spin–orbit coupling a gap in r²SCAN+rVV10 is usually too narrow, so it needn't be nearer the real one than the gap without."], "caution": "Some of these results are doubtful; see the notes after them.", "structure": {"cell": {"a": 4.263, "c": 20.817}, "sites": [["Mg", "3a", 0, 0, 0], ["Zn", "3a", 0, 0, 0.4881], ["Te", "3a", 0, 0, 0.8654], ["Se", "3a", 0, 0, 0.37]], "relaxed_in": "r²SCAN+rVV10", "starting_structure": "a calculated one, made by putting other elements into a structure from the Materials Project or the Crystallography Open Database and relaxing it with the learned potential PET-OMat"}, "values": {"net_doping_per_cm3": [1e+18, 1e+19, 1e+20, 1e+21], "seebeck_coefficient_microvolt_per_K": {"300 K": [-260, -98, -57, null], "600 K": [-357, -178, -107, null], "900 K": [-445, -262, -158, null]}, "seebeck_coefficient_with_scattering_by_density_of_states_microvolt_per_K": {"300 K": [-210, -62, 47, null], "600 K": [-295, -115, 22, null], "900 K": [-350, -161, -10, null]}, "seebeck_coefficient_by_axis_microvolt_per_K": {"a": {"300 K": [-260, -98, -52, null], "600 K": [-355, -176, -100, null], "900 K": [-440, -257, -152, null]}, "c": {"300 K": [-261, -99, -66, null], "600 K": [-361, -183, -119, null], "900 K": [-456, -274, -170, null]}}, "conductivity_over_relaxation_time_1e18_per_ohm_m_s": {"300 K": [0.17, 1.6, 11, null], "600 K": [0.15, 1.5, 11, null], "900 K": [0.13, 1.3, 9.9, null]}, "conductivity_over_relaxation_time_by_axis_1e18_per_ohm_m_s": {"a": {"300 K": [0.17, 1.6, 11, null], "600 K": [0.16, 1.5, 10, null], "900 K": [0.13, 1.3, 9.4, null]}, "c": {"300 K": [0.16, 1.5, 12, null], "600 K": [0.15, 1.5, 12, null], "900 K": [0.14, 1.3, 11, null]}}, "fermi_level_above_the_conduction_band_bottom_eV": {"300 K": [-0.01, 0.1, 0.35, null], "600 K": [-0.08, 0.07, 0.31, null], "900 K": [-0.18, 0.01, 0.27, null]}, "conductivity_mass_in_electron_masses": {"300 K": [0.17, 0.18, 0.25, null], "600 K": [0.18, 0.19, 0.26, null], "900 K": [0.21, 0.22, 0.28, null]}, "seebeck_mass_in_electron_masses": {"300 K": [0.16, 0.16, 0.41, null], "600 K": [0.17, 0.18, 0.42, null], "900 K": [0.23, 0.25, 0.47, null]}, "highest_power_factor_over_relaxation_time_1e10_W_per_m_K2_s": {"300 K": 5.9, "600 K": 22, "900 K": 49}, "doping_at_that_power_factor_per_cm3": {"300 K": 3e+20, "600 K": 4e+20, "900 K": 5e+20}, "seebeck_coefficient_at_that_power_factor_microvolt_per_K": {"300 K": -49, "600 K": -79, "900 K": -113}, "with_a_coefficient_of_at_least_100_microvolt_per_K": {"highest_power_factor_over_relaxation_time_1e10_W_per_m_K2_s": {"300 K": 1.6, "600 K": 17}, "doping_at_that_power_factor_per_cm3": {"300 K": 5e+18, "600 K": 2e+20}, "seebeck_coefficient_at_that_power_factor_microvolt_per_K": {"300 K": -134, "600 K": -100}}, "gap_of_these_bands_eV": 1.97}, "ground_state": {"method": "r²SCAN+rVV10", "program": "dft", "energy_above_hull_meV_per_atom": 38, "magnetic_order": "none"}, "notes_on_the_results": {"notes": ["The bands have a gap of 1.97 eV, against a gap of 2.22 eV without spin–orbit coupling.", "Within 0.3 eV of their bottom, the conduction bands have minima at Γ (one valley).", "A null Seebeck coefficient at one doping is where the Fermi level would lie over 0.5 eV beyond the gap, which wasn't calculated.", "The highest power factor is sought among the dopings of 10¹⁷ to 10²¹ per cm³ that give the coefficient the carriers' own sign, and leave the Fermi level within 0.5 eV of the gap. At 600 and 900 K it is still rising at one of those limits. At 300 and 600 K its coefficient is under 100 μV/K in size, so the carriers' own conduction of heat would leave a poor thermoelectric."]}, "run_times": {"this_property": ["r²SCAN single point, 2 runs (4 atoms): 8 s (108 k-points) and 24 s (392 k-points) on 4 vCPUs.", "r²SCAN single point with band energies, 2 runs (4 atoms, 108 k-points): 4 s (bands at 3 k-points) and 12 s (bands at 68 k-points) on 4 vCPUs (Intel Xeon).", "r²SCAN+SOC single point with band energies, 4 runs (4 atoms, 108 k-points): from 14 s (bands at 3 k-points) to 41 s (bands at 70 k-points) on 4 vCPUs, summing to 90 s.", "BoltzTraP2, band interpolation and Boltzmann transport (4 atoms, 10 bands, 137 irreducible k-points): 16 s on 4 vCPUs (AMD EPYC).", "BoltzTraP2, band interpolation and search for valleys (4 atoms, 10 bands, 137 irreducible k-points): 13 s on 4 vCPUs (AMD EPYC).", "Together these used 11 vCPU-minutes."]}}